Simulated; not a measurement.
{"capacitor": "A film of wurtzite AlN (0001), 8 cation planes thick, at the polar bulk's lattice, between SrO-ended SrRuO₃(001) electrodes", "model": "It's a periodic stack at 0 K, which starts as one domain with abrupt, coherent interfaces, though the search may move their outermost anions. One slab of the electrode joins the film's top to the next image's bottom, which shorts the capacitor. The cell's area is 74.9 Å², each plane has 9 of the film's cations, and the electrodes are strained onto it. Unless a change is named, the film starts stoichiometric, in whole bilayers. Polarisation is counted from the flat, layered form's, so it points to the metal-polar face.", "method": "Plane-wave PAW DFT in VASP 6.6.1 at 520 eV, with 3 irreducible k-points, Gaussian smearing of 0.15 eV and no spin. For each face the learned potential PET-MAD proposed structures, from a basin-hopping search of the registry and the outermost atoms' places, at one orientation of the electrode. Where it found several low ones, they were ranked by three DFT steps each, in a film of 6 cation planes whose middle was held as in the bulk. The whole stack's atoms and its third cell vector were then relaxed in r²SCAN+rVV10, with PET-MAD proposing the steps. Every other method is a single point on that structure. A barrier is the distance from the Fermi level to the film's band edge, extrapolated to its outermost cations along the straight line of the electrostatic potential at its middle's atoms, whose slope is the field. In a polar (001) fluorite that line is fitted with a tail from each face, which falls to 31% a plane, so its field is the one that the middle would have without the faces' distortions. r²SCAN+rVV10's edges are those of a crystal that repeats the film's middle, on a Γ-centred mesh and without spin–orbit coupling. Each other method's edges are those, moved by its difference from r²SCAN+rVV10 in the bulk. r²SCAN+rVV10, PBEsol, LDA and RPBE, whose gaps are too small, are each self-consistent in the whole stack, as is TASK, whose gap is wider. The values with HSE06's edges keep r²SCAN+rVV10's potential and Fermi level in the stack. The polarisation is the Berry phase of the crystal that repeats the middle, and the displacement field adds the electrons' response to the film's field, by PBEsol's optical permittivity. A layer's offset is null where it lacks a fifth or more of the bulk's anions. A contact is a pair within 1.2 times the sum of its covalent radii, and isn't a bond where anions lie between two metals.", "known_errors": "These ideal interfaces miss our marks against measured ones, which are rough, oxidised and full of defects. Our 52 barriers with HSE06's edges are a mean of 0.6 eV (28%) off, counting three that we couldn't calculate as wholly wrong, and their changes between electrodes 0.47 eV (94%), with 71% of signs right. In GaN the Fermi level always came out too near the valence band, by up to 1.2 eV. In our own tests, HSE06 in the whole stack differed from its edges alone by a mean of 0.15 eV, and by up to 0.7 (25%). An electrode twice as thick moved two stacks' barriers by up to 0.07 eV (3%), and Quantum ESPRESSO matched VASP's PBEsol barriers to a mean of 0.01 eV (under 1%). The barriers' changes on switching also miss our mark. Eight are a mean of 0.7 eV (130%) from measured ones, which is worse than guessing no change. SrRuO₃'s screening length on BaTiO₃ is 2.1 and 3.4 times two measured ones. An electrode twice as thick moved two stacks' changes by 0.05 eV (14 and 10%). Faces of nearly the same energy can have very different barriers, and the search can miss a lower one. Between HfO₂, Hf₀.₅Zr₀.₅O₂ and ZrO₂ on one electrode, beyond the usual shift between those films, 30% of the barriers differed by over 0.25 eV (14% of their mean), and the worst by 2.5 eV, which can reverse the change on switching. So such a difference may come from the face that was found, and not from the film or electrode.", "numerical_checks": "The relaxation took 9 DFT points, and left a largest force of 0.012 eV/Å. A single point with spin ended with moments of up to 1.77 µB, on Ru, and an energy 3.725 eV a cell lower. A finer k-mesh moves PBEsol's barriers by up to 0.003 eV (0.1% of its gap), and the voltage across the film from -4.501 to -4.496 V (by 0%). Spin moves r²SCAN+rVV10's barriers by up to 0.054 eV (1.1% of its gap), and the voltage across the film from -4.972 to -5.078 V (by 2%).", "doubts": ["Some of these results are doubtful; see the notes after them."], "the_film's_bulk": {"lattice": "stress-free", "atoms_in_its_cell": 4, "that_cell's_r²SCAN+rVV10_edges_A": [3.101, 3.101, 4.968], "angles_deg": [90.0, 90.0, 120.0], "gaps_eV": {"r²SCAN+rVV10": 4.93, "PBEsol": 4.22, "LDA": 4.32, "RPBE": 4.34, "TASK": 6.01, "HSE06": 5.67}, "the_polar_phase's_r²SCAN+rVV10_polarisation_across_the_film_uC_per_cm2": 135.2, "its_PBEsol_optical_permittivity": 4.7}, "the_electrodes": {"crystal": "cubic perovskite SrRuO₃", "face": "SrO-ended SrRuO₃(001)", "r²SCAN+rVV10_bulk_a_b_c_A": [3.919, 3.919, 3.919], "principal_strains_to_fit_the_film_percent": [0.7, -3.1], "atomic_planes": 7, "atoms_in_its_first_plane": {"O": 5, "Sr": 5}}, "on_switching": {"about": "The downward state is the upward one inverted. Each polarity has its own lowest interfaces, so these include any change in their bonding or registry, which a real electrode may not follow. The effective screening length is ε₀ times the barrier's change over the displacement field's, and is negative where that bonding outweighs the imperfect screening.", "either_electrode": {"electron_barrier_with_the_polarisation_pointing_away_less_towards_it_eV": {"r²SCAN+rVV10": 4.97, "PBEsol": 4.5, "LDA": 4.52, "RPBE": 4.59, "TASK": 5.47, "the_methods_agree_in_sign": "yes", "PBEsol_on_a_finer_k-mesh": 4.5, "r²SCAN+rVV10_with_spin": 5.08}, "r²SCAN+rVV10_effective_screening_length_A": 0.211}}, "polarised_upwards": {"outcome": "It stays polar, with 86% of the bulk's polarisation across its middle.", "between_the_outermost_cation_planes_A": 17.02, "barriers_at_the_bottom_and_top_eV": {"HSE06's edges on r²SCAN+rVV10's line-up": {"for_electrons": [5.16, 0.19], "for_holes": [0.31, 5.28]}, "r²SCAN+rVV10": {"for_electrons": [5.07, 0.1], "for_holes": [-0.34, 4.63]}, "PBEsol": {"for_electrons": [4.38, -0.12], "for_holes": [-0.36, 4.14]}, "LDA": {"for_electrons": [4.47, -0.04], "for_holes": [-0.35, 4.17]}, "RPBE": {"for_electrons": [4.49, -0.1], "for_holes": [-0.35, 4.24]}, "TASK": {"for_electrons": [6.2, 0.73], "for_holes": [-0.39, 5.08]}, "PBEsol_on_a_finer_k-mesh": {"for_electrons": [4.38, -0.12], "for_holes": [-0.36, 4.14]}, "r²SCAN+rVV10_with_spin": {"for_electrons": [5.12, 0.04], "for_holes": [-0.39, 4.69]}}, "upward_field_in_the_film_MV_per_cm": {"r²SCAN+rVV10": -29.2, "PBEsol": -26.5, "LDA": -26.5, "RPBE": -27.0, "TASK": -32.1}, "r²SCAN+rVV10_in_the_middle": {"upward_polarisation_of_its_structure_at_no_field_uC_per_cm2": 116.4, "upward_displacement_field_uC_per_cm2": 104.2, "strain_across_the_film_percent": -1.6}, "r²SCAN+rVV10_cation_planes_from_the_bottom": {"height_A": [0.0, 2.44, 4.88, 7.32, 9.77, 12.21, 14.65, 17.02], "cations'_offset_above_their_layer's_anions_A": [0.5, 0.48, 0.49, 0.49, 0.49, 0.49, 0.49, 0.43], "that_offset_in_the_bulk_A": [0.59, 0.59, 0.59, 0.59, 0.59, 0.59, 0.59, 0.59], "states_at_the_Fermi_level_per_eV_and_cation": [0.018, 0.0071, 0.001, 0.00012, 2e-05, 1.6e-05, 0.00017, 0.00088], "cations'_mean_Bader_charge_e": [2.38, 2.4, 2.4, 2.4, 2.4, 2.4, 2.4, 2.39]}, "r²SCAN+rVV10_interfaces": {"bottom": {"outermost_cations_to_the_electrode's_first_plane_A": 2.94, "that_plane's_buckling_A": 0.51, "outermost_non-metals'_heights_beyond_those_cations_A": {"N": [0.44, 0.45, 0.48, 0.48, 0.49, 0.52, 0.53, 0.54, 0.6]}, "contacts_from_the_film_to_the_electrode": [{"pair": "N–Sr", "per_nm2": 16.0, "shortest_and_mean_A": [2.66, 2.81]}, {"pair": "Al–Sr", "per_nm2": 17.3, "shortest_and_mean_A": [2.96, 3.31]}], "Bader_charge_of_the_electrode's_nearer_half_e_per_nm2": 3.12, "outermost_non-metals'_mean_Bader_charges_e": {"N": -2.24}, "search": "PET-MAD relaxed 192 structures, and DFT tried 2. In J/m² over the chosen one they had 0.00, 0.12 in r²SCAN+rVV10, roughly, and 0.00, 0.22 on PET-MAD."}, "top": {"outermost_cations_to_the_electrode's_first_plane_A": 2.44, "that_plane's_buckling_A": 1.64, "outermost_non-metals'_heights_beyond_those_cations_A": {"N": [-0.75, -0.52, -0.51, -0.51, -0.51, -0.34, -0.33, -0.19, -0.19]}, "contacts_from_the_film_to_the_electrode": [{"pair": "Al–O", "per_nm2": 8.0, "shortest_and_mean_A": [1.73, 1.78]}, {"pair": "Al–Sr", "per_nm2": 16.0, "shortest_and_mean_A": [3.24, 3.46]}], "Bader_charge_of_the_electrode's_nearer_half_e_per_nm2": -4.76, "outermost_non-metals'_mean_Bader_charges_e": {"N": -2.39}, "search": "PET-MAD relaxed 192 structures, and DFT tried 4. In J/m² over the chosen one they had 0.10, 0.01, 0.00, 0.17 in r²SCAN+rVV10, roughly, and -0.20, -0.18, 0.00, 0.06 on PET-MAD."}}, "r²SCAN+rVV10_structure": {"formula": "N72Al72O50Sr20Ru15", "cell_A": [[0.0, 5.371, 0.0], [-13.953, 2.685, 0.0], [1.39, 1.398, 34.573]], "only_these_atoms_are_printed": "those from 0.7 Å inside the outermost cations' planes to 3.7 Å outside", "atoms_x_y_z_A": "O -11.70 7.28 -3.19; O -13.83 4.79 -3.15; O -5.91 1.99 -3.10; O -8.67 4.77 -3.07; O -3.34 4.74 -3.04; Sr -5.93 4.72 -2.85; Sr -0.32 4.79 -2.82; Sr -8.66 2.00 -2.76; Sr -3.28 1.97 -2.70; Sr -11.34 4.69 -2.68; N -1.54 0.86 -0.60; N -4.64 6.25 -0.54; N -9.30 3.51 -0.53; N -10.83 6.20 -0.52; N -7.73 6.28 -0.49; N -12.40 3.59 -0.48; N -3.09 3.50 -0.48; N -6.20 3.62 -0.45; N -13.94 6.30 -0.44; Al -3.09 5.32 -0.09; Al -9.26 5.32 -0.05; Al -10.86 2.63 -0.04; Al -1.51 2.65 -0.03; Al -4.69 2.66 0.01; Al -12.41 5.38 0.04; Al -7.72 2.70 0.04; Al -6.19 5.41 0.06; Al -13.94 2.72 0.06; Al -4.64 6.25 16.33; N -10.80 2.71 16.50; N -6.20 5.35 16.50; Al -10.83 6.26 16.51; N -12.43 5.39 16.51; N -3.07 5.35 16.51; Al -12.39 3.58 16.53; N -9.25 5.38 16.68; N -0.03 0.01 16.68; N -7.65 2.73 16.83; N -1.62 2.73 16.83; Al -5.94 3.62 17.14; Al -3.33 3.61 17.15; Al -9.34 3.58 17.36; Al -7.63 6.24 17.38; Al -1.64 0.87 17.38; Al -13.89 6.27 17.38; O -4.64 3.80 18.47; O -9.74 3.49 19.04; O -13.51 6.22 19.06; O -7.47 6.03 19.10; O -1.80 0.64 19.10; Sr -10.01 6.13 19.86; Sr -4.59 5.98 19.88; Sr -13.26 3.35 19.93; Sr -7.48 3.48 20.01; Sr -1.79 3.54 20.11"}}, "notes_on_the_results": {"doubts": ["In this stack, the top electrode's plane 1, counted from the film, rearranged, with atoms 0.6 Å (rms) from its crystal's sites.", "In this stack, in r²SCAN+rVV10 a band edge at a face is past the Fermi level, so carriers have spilled into the film. "]}, "run_times": ["r²SCAN+rVV10 relaxation of the film's bulk crystal in VASP (4 atoms): 126 s on 32 vCPUs (AMD EPYC).", "r²SCAN+rVV10, PBEsol, LDA, RPBE, TASK band edges of the film's bulk crystal in VASP (4 atoms): 22 s on 32 vCPUs (AMD EPYC).", "HSE06 band edges of the film's bulk crystal in VASP (4 atoms): 49 s on 32 vCPUs (AMD EPYC).", "r²SCAN+rVV10 Berry phases and PBEsol optical permittivity of the film's bulk crystal in VASP (4 atoms): 206 s on 32 vCPUs (Intel Xeon).", "r²SCAN+rVV10 relaxation of an electrode's bulk crystal in VASP (5 atoms): 482 s on 16 vCPUs (AMD EPYC).", "search for an interface's structure with the learned potential PET-MAD, 2 runs (157 atoms): 979 to 1,294 s each on 32 vCPUs (AMD EPYC, Intel Xeon).", "first relaxation of a capacitor with the learned potential PET-MAD, 6 runs (193 to 229 atoms): 21 to 49 s each on 8 vCPUs (AMD EPYC, Intel Xeon).", "r²SCAN+rVV10 relaxation of a capacitor in VASP, with steps from PET-MAD, 6 runs (193 to 229 atoms): 3,019 to 8,764 s each on 32 vCPUs (AMD EPYC, Intel Xeon).", "r²SCAN+rVV10 single point of a capacitor in VASP, with Bader charges by critic2 (229 atoms): 1,919 s on 32 vCPUs (AMD EPYC).", "PBEsol, LDA, RPBE single points of a capacitor in VASP (229 atoms): 2,223 s on 32 vCPUs (Intel Xeon).", "PBEsol single point of a capacitor in VASP (229 atoms): 1,574 s on 32 vCPUs (AMD EPYC).", "r²SCAN+rVV10 single point of a capacitor with spin in VASP (229 atoms): 2,934 s on 32 vCPUs (AMD EPYC).", "TASK single point of a capacitor in VASP (229 atoms): 3,616 s on 32 vCPUs (AMD EPYC).", "r²SCAN+rVV10 band edges and Berry phase of a crystal that repeats the film's middle in VASP (4 atoms): 55 s on 32 vCPUs (AMD EPYC)."]}